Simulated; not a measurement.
{"formula": "Ca2YTe3", "space_group": "Immm", "property": "relaxed structure and formation energy", "method": {"name": "r²SCAN+rVV10", "program": "dft"}, "notes": ["A learned potential took the relaxation's first steps, and DFT finished it. No distortion of lower symmetry was looked for, except any that an order of spins or orbitals brings, so the crystal may be unstable against one.", "The values with spin–orbit coupling rest on a further run, with no atom moved. All the others leave it out.", "The hull is built from a list of measured and predicted phases of these elements, in the same method. Most of those were relaxed by a learned potential and then loosely by DFT, which in a few left the potential's cell as it was.", "In our tests the cohesive energies of 22 transition metals missed by 0.4 eV per atom on average, and a compound carries its elements' errors in proportion.", "The states at the Fermi level are averaged over about 0.1 eV.", "A label such as Te1 counts that element's sites, in the structure's order.", "The formation energy is relative to fcc Ca, hcp Y (ferromagnetic in r²SCAN+rVV10, unlike the real metal; the moments lower that metal by about 40 meV per Y atom) and trigonal Te.", "Our list of phases has no other structure of this formula, so none was compared."], "structure": {"cell": {"a": 4.411, "b": 6.241, "c": 13.306}, "sites": [["Ca", "4i", 0, 0, 0.3322], ["Y", "2a", 0, 0, 0], ["Te", "2d", 0.5, 0, 0.5], ["Te", "4j", 0.5, 0, 0.1638]], "relaxed_in": "r²SCAN+rVV10", "before_relaxation": {"source": "a calculated one from the Alexandria database", "space_group": "Immm", "cell": {"a": 4.435, "b": 6.301, "c": 13.402}, "sites": [["Ca", "4i", 0, 0, 0.332], ["Y", "2a", 0, 0, 0], ["Te", "2d", 0.5, 0, 0.5], ["Te", "4j", 0.5, 0, 0.1634]]}}, "values": {"formation_energy_eV_per_atom": -1.782, "energy_above_hull_meV_per_atom": 29, "cohesive_energy_eV_per_atom": 4.5, "band_gap_eV": 0.0, "states_at_fermi_level_per_eV_per_atom": 0.35, "unenhanced_sommerfeld_coefficient_mJ_per_K2_per_mol_of_atoms": 0.82, "density_g_per_cm3": 5.0, "volume_Å3_per_atom": 30.52, "magnetic_order": "none", "formation_energy_with_spin_orbit_eV_per_atom": -1.773, "band_gap_with_spin_orbit_eV": 0.0, "states_at_fermi_level_with_spin_orbit_per_eV_per_atom": 0.35, "dimensions_of_bonding": 3, "is_polar": false, "nearest_neighbours_Å": {"Y–Te": 3.1, "Ca–Te": 3.12}, "neighbours": {"Ca": "6 Te (2 at 3.12 and 4 at 3.14 Å) [CaTe₆ octahedron]", "Y": "6 Te (4 at 3.10 and 2 at 3.12 Å) [YTe₆ octahedron]", "Te1": "2 Y at 3.12 Å and 4 Ca at 3.14 Å", "Te2": "2 Y at 3.10 Å and 4 Ca (2 at 3.12 and 2 at 3.14 Å)"}, "lowest_mixture_of_other_formulas": [{"formula": "CaTe", "space_group": "Fm-3m", "share_of_atoms": 0.667, "formation_energy_eV_per_atom": -1.927, "structure_is_from": "the Materials Project"}, {"formula": "YTe", "space_group": "P6_3/mmc", "share_of_atoms": 0.333, "formation_energy_eV_per_atom": -1.578, "structure_is_by_analogy": true}], "energy_above_that_mixture_meV_per_atom": 29}, "notes_on_the_results": {"notes": ["Through its 6 Te, Ca shares edges with 7 Ca and 5 Y, and corners with 4 Ca (Ca–Te–Ca 178 to 180°) and 2 Y. Through its 6 Te, Y shares edges with 10 Ca and 2 Y, and corners with 4 Ca and 2 Y (Y–Te–Y 180°).", "The YTe in the mixture lies 35 meV per atom below a measured form, which is in space group Fm-3m (COD 9008769).", "No lower state came from starting with parallel or opposed spins. The first, coarse run had moments, which died in the relaxation."], "on_the_method": {"known_error": "On compounds with a large volume per atom in our tests, it missed measured formation enthalpies by 0.06 eV per atom and volumes by 1.7% on average. Its competing phases and elements may have used any of our builds. Put on one zero, their energies agreed within 0.13 meV per atom in nine of ten, but about one magnetic run in fifty ended in another state."}}, "run_times": {"relaxation_and_ground_state": ["The learned potential PET-MAD, first guess at the structure, which DFT may not use (6 atoms): 10 s on 4 vCPUs (AMD EPYC).", "r²SCAN+rVV10 single point, 9 runs (6 atoms): from 6 s (48 k-points, spin-polarised) to 14 s (200 k-points, spin-polarised, light settings) on 4 vCPUs (AMD EPYC), summing to 98 s.", "r²SCAN+rVV10 single point, 4 runs (12 atoms, spin-polarised, light settings): from 9 s (100 k-points) to 11 s (120 k-points) on 16 vCPUs (AMD EPYC), summing to 40 s.", "r²SCAN+rVV10 relaxation, 2 runs (6 atoms, 192 k-points, spin-polarised, 5 steps): 11 s each on 16 vCPUs (AMD EPYC).", "r²SCAN+rVV10 single point with band energies (6 atoms, 243 k-points, bands at 220 k-points): 7 s on 16 vCPUs (AMD EPYC).", "r²SCAN+rVV10 single point with density of states (6 atoms, 135 k-points, 1,080-point k-mesh for the density of states): 10 s on 16 vCPUs (AMD EPYC).", "r²SCAN+rVV10+SOC single point with density of states (6 atoms, 135 k-points, 1,080-point k-mesh for the density of states): 24 s on 16 vCPUs (AMD EPYC).", "Together these used 35 vCPU-minutes."]}}